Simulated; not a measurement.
{"formula": "Cu3Si", "space_group": "Pmm2", "property": "Bader charges", "method": {"name": "r²SCAN, with Bader's analysis of the density", "program": "our DFT code", "known_error": "In our tests on over 100 crystals, our DFT code's and VASP's mean charges of an element differed by 0.01 e in the median, and by about 0.3 e at most, in perchlorates, where our DFT code's match a calculation with all the electrons."}, "notes": ["A Bader charge is not an oxidation state: in a salt it's usually smaller, and in an alloy it also counts how the atoms share the space.", "Our own script averages the atoms' charges, and gives any maximum of the density on a bond between two like atoms of a non-metal or metalloid to those atoms.", "Electrons between the atoms, as in an electride, count as an atom's unless the density has a maximum there."], "caution": "The crystal's structure or ground state is in some doubt; see the notes after the results.", "values": {"mean_charges_e": {"Cu": -0.02, "Si": 0.05}, "mean_basin_volumes_Å3": {"Cu": 11.2, "Si": 13.1}}, "structure": {"cell": {"a": 2.647, "b": 4.039, "c": 4.375}, "sites": [["Cu", "1a", 0, 0, 0], ["Cu", "1b", 0, 0.5, 0.3393], ["Cu", "1c", 0.5, 0, 0.5089], ["Si", "1d", 0.5, 0.5, 0.8409]], "relaxed_in": "r²SCAN", "starting_structure": "a calculated one from the Alexandria database"}, "ground_state": {"method": "r²SCAN", "program": "our DFT code", "energy_above_hull_meV_per_atom": 75, "magnetic_order": "none"}, "notes_on_the_results": {"notes": ["The remaining notes are on the crystal's structure and ground state.", "Another structure of this formula, one built by analogy in space group Pmmn, lies 63 meV per atom below the crystal."]}, "run_times": {"this_property": ["Our DFT code, r²SCAN single point with Bader charges (4 atoms, 4,356 k-points): 47 s on 4 vCPUs (AMD EPYC)."]}}